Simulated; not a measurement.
{"formula": "Rb4CuAuP2", "space_group": "C2/m", "property": "Bader charges", "method": {"name": "r²SCAN+rVV10, with Bader's analysis of the density", "program": "our DFT code", "known_error": "In our tests on over 100 crystals, our DFT code's and VASP's mean charges of an element differed by 0.01 e in the median, and by about 0.3 e at most, in perchlorates, where our DFT code's match a calculation with all the electrons."}, "notes": ["A Bader charge is not an oxidation state: in a salt it's usually smaller, and in an alloy it also counts how the atoms share the space.", "Our own script averages the atoms' charges, and gives any maximum of the density on a bond between two like atoms of a non-metal or metalloid to those atoms.", "The values leave out spin–orbit coupling.", "The remaining notes are on the crystal's structure and ground state.", "The gap in r²SCAN+rVV10 is typically 20 to 30% too narrow, by our tests."], "values": {"mean_charges_e": {"Rb": 0.73, "Cu": -0.03, "Au": -0.57, "P": -1.16}, "mean_basin_volumes_Å3": {"Rb": 27.8, "Cu": 22.0, "Au": 31.6, "P": 34.1}}, "structure": {"cell": {"a": 7.585, "b": 10.232, "c": 6.008, "beta": 91.18}, "sites": [["Rb", "8j", 0.144, 0.3304, 0.2523], ["Cu", "2a", 0, 0, 0], ["Au", "2c", 0, 0, 0.5], ["P", "4i", 0.2322, 0, 0.2336]], "relaxed_in": "r²SCAN+rVV10", "starting_structure": "a calculated one from the Open Quantum Materials Database"}, "ground_state": {"method": "r²SCAN+rVV10", "program": "our DFT code", "energy_above_hull_meV_per_atom": 0, "magnetic_order": "none"}, "run_times": {"this_property": ["Our DFT code, r²SCAN+rVV10 single point with Bader charges (8 atoms, 150 k-points): 25 s on 4 vCPUs (AMD EPYC)."]}}